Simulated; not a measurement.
{"formula": "Li2SO4·H2O", "space_group": "P2_1", "property": "relaxed structure and ground state", "method": {"name": "SCAN", "program": "VASP 6.6.1", "in_general": "The crystal is relaxed with density functional theory in VASP, a plane-wave PAW code, using SCAN, a meta-GGA functional, with spin. DFT starts from a learned potential's guess (PET-MAD or PET-OMat) where that lies near the starting structure, and from the starting structure too where the guess goes far. A few collinear magnetic orders are tried wherever a moment survives, and the relaxation keeps the starting symmetry unless such an order lowers it. All this is at 0 K, for perfectly ordered crystals, without zero-point energy, spin–orbit coupling, a Hubbard U or long-range dispersion forces. VASP gives the energies, forces and stresses, and our own optimiser moves the atoms and the cell, with the stress corrected for the finite cutoff."}, "structure": {"cell": {"a": 5.441, "b": 4.797, "c": 8.101, "beta": 106.85}, "sites": [["Li", "2a", 0.0596, 0, 0.3944], ["Li", "2a", 0.1978, 0.5094, 0.008], ["H", "2a", 0.4748, 0.8942, 0.3154], ["H", "2a", 0.4924, 0.6365, 0.5465], ["S", "2a", 0.2087, 0.0122, 0.7914], ["O", "2a", 0.0637, 0.1233, 0.6207], ["O", "2a", 0.1027, 0.1332, 0.9244], ["O", "2a", 0.1774, 0.7058, 0.79], ["O", "2a", 0.4152, 0.9652, 0.4094], ["O", "2a", 0.4803, 0.0884, 0.8274]], "relaxed_in": "SCAN", "starting_structure": "a measured one from the Crystallography Open Database", "before_relaxation": {"space_group": "P2_1", "cell": {"a": 5.454, "b": 4.857, "c": 8.173, "beta": 107.37}, "sites": [["Li", "2a", 0.0609, 0, 0.3943], ["Li", "2a", 0.1967, 0.5103, 0.0062], ["H", "2a", 0.4673, 0.9042, 0.3082], ["H", "2a", 0.4955, 0.643, 0.5634], ["S", "2a", 0.2076, 0.0134, 0.7922], ["O", "2a", 0.0662, 0.1273, 0.6217], ["O", "2a", 0.1003, 0.1364, 0.9217], ["O", "2a", 0.169, 0.7148, 0.7896], ["O", "2a", 0.4127, 0.9854, 0.397], ["O", "2a", 0.478, 0.0844, 0.8297]]}}, "values": {"volume_Å3_per_atom": 10.12, "density_g_per_cm3": 2.1, "formation_energy_eV_per_atom": -1.779, "band_gap_eV": 6.45, "least_direct_gap_eV": 6.45, "magnetic_order": "none"}, "measured": ["Measured at an unlisted temperature: a = 5.454 Å, b = 4.857 Å, c = 8.173 Å and β = 107.37° (Smith et al., The Journal of Chemical Physics, 1968; COD 1008190). The relaxed volume is 2.1% smaller. In the measured cell, the relaxed fractional coordinates put every atom within 0.14 Å of its measured place."], "notes_on_the_results": {"notes": ["Relaxed Li₂SO₄·H₂O: space group P2_1, 20 atoms in the primitive cell, 10.12 Å³ per atom, 2.10 g/cm³", "Neighbours: Li1 has 4 O (1 at 1.91, 2 at 1.92 and 1 at 1.94 Å) [LiO₄ tetrahedron, angles 104 to 122°]. Li2 has 4 O at 1.91 to 1.98 Å [LiO₄ tetrahedron, angles 101 to 122°]. H1 and H2 have 1 O at 0.97 to 0.98 Å, and face 1 O at 1.90 to 1.93 Å (O–H···O 150 to 156°). S has 4 O (1 at 1.47 and 3 at 1.48 Å). O1, O2 and O3 have 1 S at 1.48 Å and 2 Li at 1.92 to 1.98 Å. O4 has 2 H at 0.97 and 0.98 Å (109° apart) and 1 Li at 1.91 Å. O5 has 1 S at 1.47 Å and 1 Li at 1.91 Å. The shortest Li–Li distance is 3.12 Å.", "Formation energy: −1.779 eV per atom, from bcc Li (space group Im-3m), H₂ molecules, orthorhombic S₈ (space group Fddd) and O₂ molecules.", "Magnetism: no moments survive from a start with parallel spins.", "Band gap (SCAN): 6.45 eV, direct, at Γ."]}, "run_times": {"this_calculation": ["VASP, SCAN single point (20 atoms, 24 k-points, spin-polarised, light settings): 7.0 min on 4 vCPUs (AMD EPYC).", "VASP, SCAN single point (20 atoms, 96 k-points): 2.2 min on 16 vCPUs (AMD EPYC).", "The learned potential PET-OMat, finite-difference Hessian to precondition DFT's relaxation (20 atoms): 18 s on 4 vCPUs (AMD EPYC).", "VASP, SCAN relaxation (20 atoms, 24 k-points, 7 steps): 6.4 min on 16 vCPUs (AMD EPYC).", "VASP, SCAN single point with band energies (20 atoms, 48 k-points, bands at 117 k-points): 6.1 min on 16 vCPUs (AMD EPYC).", "Together these used 4.4 vCPU-hours."]}}